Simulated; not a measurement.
{"formula": "In3Al5O12", "space_group": "Ia-3d", "property": "relaxed structure and formation energy", "method": {"name": "r²SCAN", "program": "dft", "known_error": "On oxides and halides in our tests, it missed measured formation enthalpies by 0.07 eV per atom and volumes by 1% on average. Its competing phases and elements may have used any of our builds. Put on one zero, their energies agreed within 0.13 meV per atom in nine of ten, but about one magnetic run in fifty ended in another state."}, "notes": ["A learned potential took the relaxation's first steps, and DFT finished it. No distortion of lower symmetry was looked for, except any that an order of spins or orbitals brings, so the crystal may be unstable against one.", "The hull is built from a list of measured and predicted phases of these elements, in the same method. Most of those were relaxed by a learned potential and then loosely by DFT, which in a few left the potential's cell as it was.", "A label such as Al1 counts that element's sites, in the structure's order.", "The formation energy is relative to tetragonal In, fcc Al and O₂ molecules.", "Our list of phases has no other structure of this formula, so none was compared.", "The gap in r²SCAN is typically 20 to 30% too narrow, by our tests."], "values": {"formation_energy_eV_per_atom": -2.714, "energy_above_hull_meV_per_atom": 48, "cohesive_energy_eV_per_atom": 5.68, "band_gap_eV": 3.26, "gap_is_direct": false, "least_direct_gap_eV": 3.33, "density_g_per_cm3": 5.38, "volume_Å3_per_atom": 10.36, "magnetic_order": "none", "dimensions_of_bonding": 3, "is_polar": false, "nearest_neighbours_Å": {"Al–O": 1.76, "In–O": 2.26}, "neighbours": {"In": "8 O (4 at 2.26 and 4 at 2.38 Å)", "Al1": "6 O at 1.91 Å [AlO₆ octahedron, angles 86 to 94°]", "Al2": "4 O at 1.76 Å [AlO₄ tetrahedron, angles 99 to 115°]", "O": "2 Al at 1.76 and 1.91 Å (129° apart) and 2 In at 2.26 and 2.38 Å"}, "shortest_distances_of_other_pairs_Å": {"In–Al": 2.96, "Al–Al": 3.31, "In–In": 3.62}, "lowest_mixture_of_other_formulas": [{"formula": "Al2O3", "space_group": "R-3c", "share_of_atoms": 0.625, "formation_energy_eV_per_atom": -3.308, "structure_is_from": "the Materials Project"}, {"formula": "In2O3", "space_group": "Ia-3", "share_of_atoms": 0.375, "formation_energy_eV_per_atom": -1.851, "structure_is_from": "the Materials Project"}], "energy_above_that_mixture_meV_per_atom": 48}, "structure": {"cell": {"a": 11.834}, "sites": [["In", "24c", 0.125, 0, 0.25], ["Al", "16a", 0, 0, 0], ["Al", "24d", 0.375, 0, 0.25], ["O", "96h", 0.0287, 0.0521, 0.6499]], "relaxed_in": "r²SCAN", "before_relaxation": {"source": "a calculated one from the Alexandria database", "space_group": "Ia-3d", "cell": {"a": 11.976}, "sites": [["In", "24c", 0.125, 0, 0.25], ["Al", "16a", 0, 0, 0], ["Al", "24d", 0.375, 0, 0.25], ["O", "96h", 0.0287, 0.0513, 0.6498]]}}, "notes_on_the_results": {"notes": ["Through its 8 O, In shares edges with 4 In and 6 Al, and corners with 4 Al. Through its 6 O, Al1 shares edges with 6 In, and corners with 6 Al (Al–O–Al 129°). Through its 4 O, Al2 shares edges with 2 In, and corners with 4 In and 4 Al (Al–O–Al 129°).", "No moments survive from a start with parallel spins.", "The band gap is indirect, from a point near k = (0.66, 0.27, 0.27) to Γ. The least direct gap lies at Γ. Here k is in the reciprocal axes of the conventional cell."]}, "run_times": {"relaxation_and_ground_state": ["The learned potential PET-MAD, first guess at the structure, which DFT may not use (80 atoms): 21 s on 4 vCPUs (AMD EPYC).", "r²SCAN single point, 2 runs (80 atoms): 54 s (3×3×3 k-mesh, spin-polarised) and 65 s (4×4×4 k-mesh) on 4 vCPUs (Intel Xeon Platinum 8488C).", "r²SCAN relaxation (80 atoms, 3×3×3 k-mesh, 6 steps): 45 s on 4 vCPUs (Intel Xeon 6975P-C).", "r²SCAN single point with band energies, 2 runs (80 atoms, 3×3×3 k-mesh): 32 s (bands at 8 k-points) and 55 s (bands at 12 k-points) on 4 vCPUs (Intel Xeon).", "r²SCAN single point with band energies (80 atoms, 3×3×3 k-mesh, bands at 8 k-points): 17 s on 16 vCPUs (AMD EPYC).", "r²SCAN single point with band energies (80 atoms, 3×3×3 k-mesh, bands at 16 k-points): 4 s on one H100 GPU.", "Together these used 23 vCPU-minutes and 4 s of an H100."]}}